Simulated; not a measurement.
{"formula": "NbRuAs", "space_group": "F-43m", "property": "Mössbauer parameters", "of": {"nucleus": "99Ru"}, "method": {"name": "r²SCAN", "program": "dft", "known_error": "In our tests its isomer shifts missed 11 measured ones by 0.06 mm/s on average, of a range of 1.9."}, "notes": ["The parameters are for atoms at rest. Velocities are for the γ ray of 89.4 keV.", "The isomer shift is against Ru metal, from the density at the nucleus by a straight line that is fitted to the measured shifts of 11 sites. Four of those are complex ions, which we calculated in salts of our own choice."], "values": {"sites": {"Ru": {"isomer_shift_mm_per_s": -0.22, "quadrupole_coupling_mm_per_s": 0}}}, "structure": {"cell": {"a": 5.935}, "sites": [["Nb", "4a", 0, 0, 0], ["Ru", "4c", 0.25, 0.25, 0.25], ["As", "4b", 0.5, 0.5, 0.5]], "relaxed_in": "r²SCAN", "starting_structure": "a calculated one from the Alexandria database"}, "ground_state": {"method": "r²SCAN", "program": "dft", "energy_above_hull_meV_per_atom": 0, "magnetic_order": "none"}, "notes_on_the_results": {"notes": ["By Löwdin's projections, Ru's d orbitals hold 7.46 electrons. These counts move charge from anions to cations, so they compare only between sites with like neighbours, and to about 0.03 electron.", "The remaining notes are on the crystal's structure and ground state.", "At its size, the gap in r²SCAN is typically 20 to 40% too narrow, by our tests, and can be under half the real one."]}, "run_times": {"this_property": ["r²SCAN single point with electric field gradients (3 atoms, 9×9×9 k-mesh): 4 s on 4 vCPUs (AMD EPYC).", "r²SCAN single point (3 atoms, 9×9×9 k-mesh): 4 s on 4 vCPUs (AMD EPYC).", "Together these used 32 vCPU-seconds."]}}